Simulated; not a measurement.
{"material": "WTe₂ on PtSeTe", "family": "stacked monolayers of transition-metal dichalcogenides", "design": {"first": "PtSeTe", "second": "WTe2"}, "what": "The band offsets of one monolayer on another. The barrier for an electron is the second sheet's conduction edge less the first's, and for a hole the first's valence edge less the second's. Where a sheet's two faces are of different elements, the one named last faces the other sheet. A polar sheet's free structure may be given either way up. No sheet's stability was tested. Structures are Cartesian, in Å.", "method": "Each free sheet is relaxed in r²SCAN+rVV10 within its structure type, after a rough relaxation in PBEsol. Its band edges against the vacuum are HSE06's, with r²SCAN's shift by spin–orbit coupling. A slightly strained common cell, relaxed in r²SCAN+rVV10, adds the dipole that joining makes. It stands for a twisted or incommensurate stack, on which the spacing and binding depend. The sheets' mixing of states and screening of each other are left out, as are excitons, and an alloy is one ordered cell. All is in VASP, without spin polarisation.", "check_against_measurements": {"summary": "Five measured barriers for electrons, all between dichalcogenides of Mo, W or Pt, were missed by 0.07 eV on average, and the difference between two that share a sheet by 0.13 eV, against 0.29 for predicting no change. Three are differences of excitons' energies that neglect their binding, so are probably too small (Baranowski 2017, Catanzaro 2023, Zhao 2024), one is converted from a valence offset (Li 2021, with Goryca 2019's gaps), and the only one from tunnelling spectra was missed by 0.26 eV (Zhang 2025). No polar sheet, no sheet of Zr, Hf or Pd, and no gap or binding energy was checked.", "properties": {"barrier for electrons": {"bar": "missed, with only five measured junctions and four independent changes, where it asks for six of each (their error in a change was 0.13 eV, against 0.29 for predicting none)", "least_change_taken_as_resolved": "0.3 eV"}}, "failed": {"barrier for holes": "an error in a change of 1.12 eV, against a bar of 0.35 and 1.07 for predicting no change, mostly through three doubtful measurements among nine"}}, "warnings": ["This is the prismatic form of WTe₂. The monolayer that is grown has the distorted 1T′ structure instead, with a far smaller gap (Tang et al., arXiv:1703.03151)."], "caution": "Some of these results are doubtful; see the notes after them.", "first": {"name": "PtSeTe", "formula": "PtTeSe", "structure_type": "octahedra, like CdI₂", "edges_against_the_facing_vacuum_eV": {"r2SCAN": {"valence": -4.976, "conduction": -3.849}, "HSE06": {"valence": -5.115, "conduction": -3.682}, "HSE06_with_spin_orbit_shift": {"valence": -4.844, "conduction": -3.713}}, "edges_in_this_cell's_zone": ["Γ", "0.82 Å⁻¹ from Γ"], "gap_eV": 1.131, "least_direct_gap_eV": 1.656, "vacuum_rise_from_far_to_facing_side_eV": -0.883, "before_relaxing": {"symbols": ["Se", "Pt", "Te"], "cell": [[3.6608, 0.0, 0.0], [-1.8304, 3.170346, 0.0], [0.0, 0.0, 17.188142]], "positions": [[-0.0, 2.113564, 7.0], [0.0, 0.0, 8.444454], [1.8304, 1.056782, 10.188142]]}, "relaxed": {"symbols": ["Se", "Pt", "Te"], "cell": [[3.832608, 0.0, 0.0], [-1.916304, 3.319136, 0.0], [0.0, 0.0, 16.727501]], "positions": [[-0.0, 2.212757, 7.0], [-0.0, 0.0, 8.309944], [1.916304, 1.106379, 9.727501]]}}, "second": {"name": "WTe2", "formula": "WTe2", "structure_type": "trigonal prisms, like MoS₂", "edges_against_the_facing_vacuum_eV": {"r2SCAN": {"valence": -4.834, "conduction": -3.668}, "HSE06": {"valence": -4.999, "conduction": -3.532}, "HSE06_with_spin_orbit_shift": {"valence": -4.718, "conduction": -3.578}}, "edges_in_this_cell's_zone": ["K", "K"], "gap_eV": 1.139, "least_direct_gap_eV": 1.139, "vacuum_rise_from_far_to_facing_side_eV": -0.0, "before_relaxing": {"symbols": ["Te", "W", "Te"], "cell": [[3.6025, 0.0, 0.0], [-1.80125, 3.119857, 0.0], [0.0, 0.0, 17.598054]], "positions": [[-0.0, 2.079904, 7.0], [0.0, 0.0, 8.799027], [-0.0, 2.079904, 10.598054]]}, "relaxed": {"symbols": ["Te", "W", "Te"], "cell": [[3.541878, 0.0, 0.0], [-1.770939, 3.067357, 0.0], [0.0, 0.0, 17.598324]], "positions": [[-0.0, 2.044904, 7.0], [-0.0, 0.0, 8.799162], [-0.0, 2.044904, 10.598324]]}}, "alignment": "type II, with electrons in PtSeTe and holes in WTe₂, 1.10 eV apart", "barriers_from_first_into_second_eV": {"electron": 0.044, "hole": -0.036}, "stack": {"principal_strains": [[0.0127, 0.0127], [-0.0122, -0.0122]], "spacing_A": 3.869, "rigid_binding_meV_per_A2": 15.73, "rise_of_second_sheet_by_the_dipole_eV": -0.09, "before_relaxing": {"symbols": ["Se", "Pt", "Te", "Se", "Pt", "Te", "Se", "Pt", "Te", "Se", "Pt", "Te", "Se", "Pt", "Te", "Se", "Pt", "Te", "Se", "Pt", "Te", "Se", "Pt", "Te", "Se", "Pt", "Te", "Se", "Pt", "Te", "Se", "Pt", "Te", "Se", "Pt", "Te", "Se", "Pt", "Te", "Te", "W", "Te", "Te", "W", "Te", "Te", "W", "Te", "Te", "W", "Te", "Te", "W", "Te", "Te", "W", "Te", "Te", "W", "Te", "Te", "W", "Te", "Te", "W", "Te", "Te", "W", "Te", "Te", "W", "Te", "Te", "W", "Te", "Te", "W", "Te", "Te", "W", "Te", "Te", "W", "Te", "Te", "W", "Te"], "cell": [[13.994177, 0.0, 0.0], [6.997087, 12.119312, 0.0], [0.0, 0.0, 23.907825]], "positions": [[12.379463, 9.633299, 7.0], [10.76475, 11.187057, 8.309944], [10.226513, 9.011796, 9.727501], [16.147126, 8.701045, 7.0], [14.532413, 10.254802, 8.309944], [13.994176, 8.079541, 9.727501], [5.920612, 7.76879, 7.0], [18.300076, 9.322548, 8.309944], [17.761839, 7.147286, 9.727501], [9.688275, 6.836535, 7.0], [8.073563, 8.390293, 8.309944], [7.535325, 6.215031, 9.727501], [13.455938, 5.90428, 7.0], [11.841226, 7.458038, 8.309944], [11.302989, 5.282777, 9.727501], [3.229425, 4.972026, 7.0], [15.608889, 6.525783, 8.309944], [15.070652, 4.350522, 9.727501], [6.997088, 4.039771, 7.0], [5.382375, 5.593529, 8.309944], [4.844138, 3.418267, 9.727501], [10.764751, 3.107516, 7.0], [9.150038, 4.661274, 8.309944], [8.611801, 2.486012, 9.727501], [14.532414, 2.175261, 7.0], [12.917701, 3.729019, 8.309944], [12.379464, 1.553758, 9.727501], [4.3059, 1.243007, 7.0], [2.691188, 2.796764, 8.309944], [2.15295, 0.621503, 9.727501], [8.073563, 0.310752, 7.0], [6.458851, 1.86451, 8.309944], [12.9177, 11.80856, 9.727501], [18.838313, 11.497809, 7.0], [10.226514, 0.932255, 8.309944], [16.685364, 10.876305, 9.727501], [8.6118, 10.565554, 7.0], [0.0, 0.0, 8.309944], [6.45885, 9.94405, 9.727501], [7.307087, 8.249542, 16.907825], [5.557815, 9.259484, 15.108663], [7.307087, 8.249542, 13.309501], [10.805631, 8.249542, 16.907825], [9.056359, 9.259484, 15.108663], [10.805631, 8.249542, 13.309501], [14.304175, 8.249542, 16.907825], [12.554904, 9.259484, 15.108663], [14.304175, 8.249542, 13.309501], [17.802719, 8.249542, 16.907825], [16.053448, 9.259484, 15.108663], [17.802719, 8.249542, 13.309501], [5.557815, 5.219714, 16.907825], [3.808543, 6.229656, 15.108663], [5.557815, 5.219714, 13.309501], [9.056359, 5.219714, 16.907825], [7.307088, 6.229656, 15.108663], [9.056359, 5.219714, 13.309501], [12.554903, 5.219714, 16.907825], [10.805632, 6.229656, 15.108663], [12.554903, 5.219714, 13.309501], [16.053448, 5.219714, 16.907825], [14.304176, 6.229656, 15.108663], [16.053448, 5.219714, 13.309501], [3.808543, 2.189886, 16.907825], [2.059272, 3.199828, 15.108663], [3.808543, 2.189886, 13.309501], [7.307088, 2.189886, 16.907825], [5.557816, 3.199828, 15.108663], [7.307088, 2.189886, 13.309501], [10.805632, 2.189886, 16.907825], [9.05636, 3.199828, 15.108663], [10.805632, 2.189886, 13.309501], [14.304176, 2.189886, 16.907825], [12.554904, 3.199828, 15.108663], [14.304176, 2.189886, 13.309501], [9.056359, 11.279369, 16.907825], [0.31, 0.17, 15.108663], [9.056359, 11.279369, 13.309501], [12.554903, 11.279369, 16.907825], [3.808544, 0.17, 15.108663], [12.554903, 11.279369, 13.309501], [16.053447, 11.279369, 16.907825], [7.307088, 0.17, 15.108663], [16.053447, 11.279369, 13.309501], [19.551991, 11.279369, 16.907825], [10.805633, 0.17, 15.108663], [19.551991, 11.279369, 13.309501]]}, "relaxed": {"symbols": ["Se", "Pt", "Te", "Se", "Pt", "Te", "Se", "Pt", "Te", "Se", "Pt", "Te", "Se", "Pt", "Te", "Se", "Pt", "Te", "Se", "Pt", "Te", "Se", "Pt", "Te", "Se", "Pt", "Te", "Se", "Pt", "Te", "Se", "Pt", "Te", "Se", "Pt", "Te", "Se", "Pt", "Te", "Te", "W", "Te", "Te", "W", "Te", "Te", "W", "Te", "Te", "W", "Te", "Te", "W", "Te", "Te", "W", "Te", "Te", "W", "Te", "Te", "W", "Te", "Te", "W", "Te", "Te", "W", "Te", "Te", "W", "Te", "Te", "W", "Te", "Te", "W", "Te", "Te", "W", "Te", "Te", "W", "Te", "Te", "W", "Te"], "cell": [[13.994177, 0.0, 0.0], [6.997087, 12.119312, 0.0], [0.0, 0.0, 24.187603]], "positions": [[12.378225, 9.633329, 7.001153], [10.763571, 11.188328, 8.29088], [10.222687, 9.015184, 9.678045], [16.147853, 8.700901, 7.001034], [14.532419, 10.255025, 8.287726], [13.990808, 8.077896, 9.671347], [5.922567, 7.768321, 7.000435], [18.301472, 9.321213, 8.29067], [17.762886, 7.140677, 9.679716], [9.687356, 6.835424, 7.000736], [8.072525, 8.389863, 8.291254], [7.533788, 6.214754, 9.685599], [13.455201, 5.90352, 7.001421], [11.839606, 7.457783, 8.28848], [11.29628, 5.284164, 9.680836], [3.230225, 4.973174, 7.0013], [15.609222, 6.524387, 8.289309], [15.067864, 4.349259, 9.681292], [6.997133, 4.040787, 7.0], [5.383439, 5.592777, 8.289952], [4.84754, 3.420591, 9.683859], [10.763608, 3.106157, 7.001605], [9.149263, 4.66195, 8.29021], [8.614536, 2.488747, 9.682344], [14.532611, 2.176282, 7.002846], [12.916791, 3.728476, 8.293092], [12.37963, 1.552545, 9.683245], [4.305315, 1.245461, 7.001572], [2.691605, 2.797007, 8.29293], [2.153793, 0.625109, 9.682274], [8.073118, 0.311291, 7.001554], [6.459794, 1.866694, 8.289388], [12.921588, 11.813992, 9.67389], [18.838272, 11.496901, 7.002283], [10.227119, 0.932863, 8.291858], [16.689642, 10.872132, 9.675425], [8.612349, 10.564589, 7.001954], [-0.000408, -4.7e-05, 8.292156], [6.459979, 9.940766, 9.683], [7.307319, 8.249021, 17.183248], [5.559824, 9.261191, 15.365997], [7.309093, 8.248432, 13.543526], [10.80489, 8.248323, 17.185622], [9.057175, 9.25743, 15.366603], [10.810164, 8.244069, 13.553066], [14.304733, 8.24918, 17.187603], [12.554573, 9.257615, 15.373551], [14.307311, 8.251557, 13.561292], [17.804172, 8.249868, 17.185225], [16.054781, 9.261693, 15.372641], [17.803375, 8.255696, 13.550916], [5.558286, 5.220086, 17.182946], [3.810421, 6.232053, 15.366322], [5.55779, 5.221848, 13.541867], [9.055902, 5.219249, 17.183129], [7.308086, 6.229162, 15.363711], [9.057232, 5.217567, 13.54271], [12.555038, 5.218712, 17.184764], [10.806467, 6.226311, 15.367478], [12.55968, 5.219638, 13.549826], [16.054575, 5.21944, 17.184453], [14.305943, 6.228903, 15.370181], [16.057121, 5.224362, 13.548915], [3.808133, 2.190474, 17.183891], [2.059417, 3.200388, 15.365115], [3.807123, 2.188368, 13.546056], [7.306449, 2.191107, 17.184249], [5.555792, 3.200942, 15.365143], [7.301304, 2.188463, 13.547201], [10.805447, 2.190437, 17.183658], [9.054872, 3.199148, 15.36509], [10.80251, 2.19017, 13.545664], [14.304329, 2.189786, 17.18323], [12.555305, 3.198688, 15.365322], [14.305126, 2.190161, 13.544643], [9.055659, 11.278997, 17.184152], [0.310342, 0.169841, 15.364837], [9.057145, 11.274672, 13.547714], [12.553928, 11.279799, 17.186883], [3.806363, 0.169461, 15.368447], [12.552088, 11.274609, 13.558189], [16.053655, 11.280601, 17.186497], [7.30419, 0.170855, 15.371095], [16.047844, 11.281878, 13.556799], [19.552444, 11.279875, 17.183904], [10.805324, 0.171421, 15.367457], [19.550134, 11.281071, 13.546461]]}}, "notes_on_the_results": {"warnings": ["One barrier is too near zero for this method to settle the type of alignment."]}, "run_times": ["r²SCAN+rVV10 relaxation of a free sheet in VASP, on 8×8 k-points (3 atoms): 278 s on 16 vCPUs (AMD EPYC).", "r²SCAN and HSE06 bands of a free sheet in VASP, on 12×12 k-points (3 atoms): 87 s on 16 vCPUs (Intel Xeon).", "r²SCAN bands of a free sheet with spin–orbit coupling in VASP, on 24×24 k-points (3 atoms): 518 s on 16 vCPUs (AMD EPYC).", "r²SCAN+rVV10 relaxation of a free sheet in VASP, on 9×9 k-points (3 atoms): 290 s on 16 vCPUs (Intel Xeon).", "r²SCAN and HSE06 bands of a free sheet in VASP, on 18×18 k-points (3 atoms): 364 s on 16 vCPUs (AMD EPYC).", "r²SCAN bands of a free sheet with spin–orbit coupling in VASP, on 36×36 k-points (3 atoms): 452 s on 16 vCPUs (AMD EPYC).", "r²SCAN+rVV10 search for the stack's spacing in VASP, on 2×2 k-points (87 atoms): 4,207 s on 60 vCPUs (AMD EPYC).", "r²SCAN+rVV10 relaxation of the stack in VASP, on 2×2 k-points (87 atoms): 3,094 s on 60 vCPUs (AMD EPYC).", "r²SCAN+rVV10 energy and dipole of the stack in VASP, on 2×2 k-points (87 atoms): 1,627 s on 60 vCPUs (AMD EPYC).", "r²SCAN+rVV10 energy and dipole of the stack's lower sheet in VASP, on 2×2 k-points (39 atoms): 411 s on 60 vCPUs (Intel Xeon).", "r²SCAN+rVV10 energy and dipole of the stack's upper sheet in VASP, on 2×2 k-points (48 atoms): 674 s on 60 vCPUs (Intel Xeon)."]}